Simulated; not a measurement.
{"formula": "Co3RhS6", "space_group": "R-3", "property": "refractive index and optical absorption", "method": {"name": "r²SCAN by independent particles, moved to HSE06's gap, without excitons, local fields, phonons or spin–orbit coupling", "program": "dft"}, "notes": ["Optical spectrum by independent particles, in the DFT code with r²SCAN, without excitons, local fields, phonons or spin–orbit coupling. Every transition is moved up by 0.27 eV, which makes the least direct gap 0.40 eV, as in HSE06. That is also its band gap."], "caution": "Some of these results are doubtful; see the notes after them.", "structure": {"cell": {"a": 5.766, "c": 16.179}, "sites": [["Co", "3a", 0, 0, 0], ["Co", "6c", 0, 0, 0.3212], ["Rh", "3b", 0, 0, 0.5], ["S", "18f", 0.0086, 0.3207, 0.5947]], "relaxed_in": "r²SCAN", "starting_structure": "a calculated one from the Alexandria database"}, "values": {"refractive_index_at_589_nm": null, "onset_of_direct_absorption_at_1_per_μm_eV": null}, "ground_state": {"method": "r²SCAN", "program": "dft", "energy_above_hull_meV_per_atom": 58, "magnetic_order": "none"}, "notes_on_the_results": {"notes": ["The unshifted direct gap is under 0.15 eV. The dipoles grow as one over that gap, and a shift doesn't shrink them, so the absorption near the edge can be far too high. So none of the figures in these notes is given as a value.", "The transition across r²SCAN's least direct gap, at Γ, is weak: its Kane energy 2|p|²/m is 0.94 eV, as a mean over polarisations (1.4 across c and 0.00 along c). That is summed over the 2 transitions within about 0.03 eV of the lowest. The first one at that point whose mean Kane energy is 1 eV or more lies 0.17 eV higher.", "Averaged over polarisations, absorption reaches 1 per μm (10⁴ cm⁻¹) at 0.42 eV, which is 0.03 eV above the band gap of 0.40 eV, and 10 per μm at 0.62 eV. At 589 nm (2.10 eV) it is 47 per μm.", "Some polarisation reaches 1 per μm at 0.41 eV, and at 0.49 eV all of them do, a spread of 0.09 eV. By axis, it is first reached at 0.41 eV across c and 0.49 eV along c.", "Up to 7 eV, the mean ε₂ has a peak of 26 at 1.1 eV.", "With the ions held, the mean permittivity is 30.75 in the static limit, for a long-wave index of 5.54 and a birefringence of 0.422. At 589 nm the mean refractive index is 3.47 (3.70 across c and 2.95 along c), with a birefringence of 0.744. That photon's energy lies above the direct gap, so the index there is the real part of a complex one, and can change fast with the wavelength. The mean index doesn't rise from 656 nm to 486, where it is 3.80 and 3.25, so it has no Abbe number.", "Sunlight (AM1.5G) offers 67.0 mA/cm² above the band gap of 0.40 eV, of which a film 500 nm thick on a mirror, with no reflection at its front, absorbs 66.9. With only the radiative loss of a perfect absorber with that gap, the film's efficiency would be 9.4%.", "The shift exceeds the gap that it corrects, so the strength of the absorption near the edge is uncertain.", "The remaining notes are on the crystal's structure and ground state.", "In r²SCAN, a gap as narrow as this crystal's is often half the real one, or less."], "on_the_method": {"known_error": "Our tests don't cover a spectrum that fails its checks."}}, "run_times": {"this_property": ["HSE06 single point with band energies, 3 runs (10 atoms, 100 k-points): from 26 s (bands at 3 k-points) to 30 s (bands at 4 k-points) on 16 vCPUs (AMD EPYC), summing to 82 s.", "HSE06 single point (10 atoms, 100 k-points): 37 s on 16 vCPUs (AMD EPYC).", "r²SCAN single point with independent-particle optics, 2 runs (10 atoms, 432 k-points): 32 s (1 k-point for the optics, 33 empty bands) and 12 min (53 empty bands) on 4 vCPUs (AMD EPYC).", "Together these used 82 vCPU-minutes."]}}